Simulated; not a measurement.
{"formula": "Ba5In2Bi", "space_group": "I4/mcm", "property": "magnetic ground state among collinear orders", "method": {"name": "r²SCAN", "program": "dft", "known_error": "On metals with no moment on V to Ni or in an f shell in our tests, it told rightly whether a magnet has a net moment or is an antiferromagnet in 4 of 7, gave moments to 7 of 18 that have no magnetic order, and made weak magnets' moments several times too large. Its competing phases and elements may have used any of our builds. Put on one zero, their energies agreed within 0.13 meV per atom in nine of ten, but about one magnetic run in fifty ended in another state."}, "notes": ["The moments are spins alone, and a site's is that within a sphere whose radius is about 0.4 of its atom's shortest bond.", "A label such as Ba1 counts that element's sites, in the structure's order.", "The values with spin–orbit coupling rest on a further run, with no atom moved and the spins started along c. All the others leave it out.", "The polarisation is averaged over about 0.1 eV."], "caution": "Some of these results are doubtful; see the notes after them.", "structure": {"cell": {"a": 9.303, "c": 16.476}, "sites": [["Ba", "4c", 0, 0, 0], ["Ba", "16l", 0.1768, 0.6768, 0.1451], ["In", "8h", 0.3889, 0.8889, 0], ["Bi", "4a", 0, 0, 0.25]], "relaxed_in": "r²SCAN", "starting_structure": "a calculated one from the Alexandria database"}, "values": {"magnetic_order": "ferromagnetic", "kind_of_order_is_decided_in_this_method": false, "net_moment_μB_per_formula_unit": 2.18, "magnetisation_T": 0.071, "site_moments_μB": {"Ba1": 0.06, "Ba2": 0.11, "In": 0.08}, "spin_polarisation_at_fermi_level_percent": 15, "with_spin_orbit": {"net_spin_moment_μB_per_formula_unit": 2.32}, "without_it_on_the_same_k_points": {"net_spin_moment_μB_per_formula_unit": 2.34}, "list_of_orders": [{"order": "parallel spins", "energy_meV_per_magnetic_atom": 0}, {"order": "no moments", "energy_meV_per_magnetic_atom": 19.5}]}, "ground_state": {"method": "r²SCAN", "program": "dft", "energy_above_hull_meV_per_atom": 7}, "notes_on_the_results": {"notes": ["By their coarse meshes of k-points, the list's energies can be several meV off.", "The magnetic order is undecided, since the lowest states are too close to rank with confidence. One of them has a net moment of 0.7 μB per formula unit, and the values are for another. DFT often gives a metal weak moments that the real one lacks, so this one's may not be real.", "This is the lowest state found from seven collinear starts. The list's distances and energies, per Ba or In atom, are from rougher runs with fewer k-points, on the structure relaxed from parallel spins. With the two compared states relaxed and with the full k-points, the best other state lies 14.7 meV per Ba or In atom higher. Most of the moment lies outside the spheres of the atoms that count as magnetic, so these energies aren't couplings between those atoms' spins."]}}